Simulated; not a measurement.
{"formula": "Sr3BiP", "space_group": "Pm-3m", "property": "refractive index and optical absorption", "method": {"name": "r²SCAN+rVV10 by independent particles, moved to HSE06's gap, without excitons, local fields, phonons or spin–orbit coupling", "program": "dft", "known_error": "In our test on PbTe, whose gap spin–orbit coupling nearly closes, this method falsely made it a solar cell of 28% efficiency."}, "notes": ["The remaining notes are on the crystal's structure and ground state.", "Without spin–orbit coupling, the gap in r²SCAN+rVV10 of a compound of Pb, Bi or Po can be far wider than the real one, as it is in PbTe and Bi₂Te₃.", "With spin–orbit coupling a gap in r²SCAN+rVV10 is usually too narrow, so it needn't be nearer the real one than the gap without."], "caution": "Some of these results are doubtful; see the notes after them.", "values": {"refractive_index_at_long_wavelengths": 3.41, "electronic_permittivity": 11.7, "refractive_index_at_589_nm": 3.52, "abbe_number": null, "onset_of_direct_absorption_at_1_per_μm_eV": 0.51, "onset_above_band_gap_eV": 0.12, "onset_of_direct_absorption_at_10_per_μm_eV": 1.38, "direct_absorption_at_589_nm_per_μm": 26, "efficiency_of_an_ideal_solar_cell_0.5_μm_thick_by_direct_absorption_percent": 8.5}, "structure": {"cell": {"a": 5.73}, "sites": [["Sr", "3c", 0, 0.5, 0.5], ["Bi", "1a", 0, 0, 0], ["P", "1b", 0.5, 0.5, 0.5]], "relaxed_in": "r²SCAN+rVV10", "starting_structure": "a calculated one from the Materials Project"}, "ground_state": {"method": "r²SCAN+rVV10", "program": "dft", "energy_above_hull_meV_per_atom": 116, "magnetic_order": "none"}, "notes_on_the_results": {"notes": ["Spin–orbit coupling takes much of HSE06's gap, so this spectrum, which lacks it, may be far from the real one.", "Every transition is moved down by 0.01 eV, which makes the least direct gap 0.39 eV, as in HSE06. That is also its band gap.", "The transition across r²SCAN+rVV10's least direct gap, at Γ, is allowed: its Kane energy 2|p|²/m is 7.74 eV, as a mean over polarisations. That is summed over the 3 transitions within about 0.03 eV of the lowest.", "Up to 7 eV, the mean ε₂, smoothed by 0.1 eV, has 5 peaks, of which the lowest in energy and the most prominent are 12 at 2.6 eV, 16 at 3.6 eV, 4.3 at 5.3 eV and 3.6 at 6.0 eV.", "Light of 589 nm lies above the direct gap, so the index there is the real part of a complex one, which we haven't tested and which can change fast with the wavelength. The index doesn't rise from 656 nm to 486, where it is 3.52 and 3.36, so it has no Abbe number.", "Sunlight (AM1.5G) offers 67.1 mA/cm² above the band gap of 0.39 eV, of which a film 500 nm thick on a mirror, with no reflection at its front, absorbs 64.4. With only the radiative loss of a perfect absorber with that gap, a film's efficiency would be 8.5%.", "Spin–orbit coupling, which is left out, leaves little or no band gap, and may move the onsets too. A solar cell's efficiency could be far from this one.", "The onsets share the error of HSE06's gap. In our tests on 27 semiconductors to which it gave under 1 eV, HSE06 missed the measured gap by 0.2 eV on average.", "The remaining notes are on the crystal's structure and ground state.", "The crystal lies 116 meV per atom above another structure of this formula, one built by analogy with a form of Ca₃BiP, in space group Pnma."]}, "run_times": {"this_property": ["HSE06 single point (5 atoms, 5×5×5 k-mesh): 7 s on 16 vCPUs (AMD EPYC).", "r²SCAN+rVV10 single point with independent-particle optics (5 atoms, 256 k-points, 73 bands, k·p interpolation between the k-points): 25 s on 4 vCPUs (AMD EPYC).", "r²SCAN+rVV10 single point with independent-particle optics (5 atoms, 256 k-points, 1 k-point for the optics, 23 empty bands): 10 s on 4 vCPUs (AMD EPYC).", "Together these used 4.2 vCPU-minutes."]}}